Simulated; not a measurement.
{"property": "formation energy and charge levels of a defect in a 2D semiconductor or insulator", "host": "monolayer InSe (GaSe type)", "formula": "InSe", "defect": "Ga on a site of In beside O on a site of Se", "symbol": "Ga_In–O_Se", "series": ["Atoms on a site of In, beside O on a site of Se, in monolayer InSe, with what is put in changing", "Monolayers with Ga on the site of a cation beside O on the site of an anion, with the host changing"], "method": "Plane-wave PAW DFT in our DFT code, on a free-standing monolayer that repeats only in its plane, with no symmetry and no vibrations. r²SCAN+rVV10 made 75 rough relaxations in a cell of 36 sites at one k-point, from different sites, remade bonds, random moves and net spins, and from the lowest neutral shapes among 120 relaxations in a learned potential. The search had no starts from the learned potential PET-MAD. In 3,051 other cases its starts gave a neutral form over 0.1 eV (4% of a typical gap) below the other first starts' in 1.0%, and such a form of another defect in 2.4%. That test covered only neutral states. r²SCAN+rVV10 relaxed the lowest few at each charge in the main cell of 144 sites at Γ, and HSE06, which has no dispersion here, relaxed the lowest few of those, and each charge's shape at the next. r²SCAN+rVV10 also tried HSE06's lowest. rev-vdW-DF2 relaxed only r²SCAN+rVV10's lowest, or failing that HSE06's. Each of these three functionals has its own lattice, which is held. Forces were brought under 0.025 eV/Å. The charges from −2 to +2 were tried. The screened hybrid is a single point on HSE06's structure. It is r²SCAN with a share of exact exchange that follows the sheet's calculated screening, from 14% at short range to 100% at long range. Spin–orbit coupling is only in the values that name it, which are single points with any moment along the normal. Each listed charge's lowest state in the main cell was tested by our DFT code's search for lower electronic states. A charged cell is corrected to a lone defect by our own form of the dielectric-slab correction (after Komsa and others, Phys. Rev. X 4, 031044), with r²SCAN+rVV10's static polarisabilities and the far atoms' potentials.", "lab_check_and_known_error": "This kind missed its lab check for levels, sites and ionisation energies, and passed it for the type of doping. The levels were measured by tunnelling in Mo and W dichalcogenides on substrates, while these sheets are free, and are themselves uncertain by 0.1 to 0.35 eV. With spin–orbit shifts added, HSE06's one-electron levels missed 21 measured depths by 0.30 eV on average (14% of the gap, against a mark of 10%), mostly by being shallower, and ordered 87% of clearly different pairs rightly. Its charge transition levels missed 12 by 0.29 eV (15%), the screened hybrid's by 0.27 (14%), and both ordered only 55% rightly. HSE06 had the measured type of doping in 24 of 26 cases, and the site, shape or spin in 10 of 14, some of them measured on thicker crystals, and two hosts' ionisation energies missed by 3% on average. Before doubtful measurements were set aside those were 25 of 29, 10 of 15 and, for three hosts, 6%. No formation energy was checked against a measurement. In r²SCAN+rVV10, and mostly in Mo and W dichalcogenides, a cell about twice as large moved formation energies and levels by 0.02 eV on average (under 1% of the mean energy or gap), though a shallow carrier's can move by 0.2. In that functional VASP repeated 49 formation energies to 0.02 eV on average (0.7% of their mean size), and 99 levels to under 0.01 eV (0.3% of the gap). In 59 cases from across this kind, a search with three times the starts found an HSE06 state that was over 0.1 eV lower (4% of a typical gap) at 10 of 195 charges, by up to 0.85 eV, though at none in a Mo or W dichalcogenide.", "definitions": "A defect counts as named while its guests stay near their sites and no other atom leaves its own by most of a bond. Other defects of the same atoms, such as swaps, weren't searched in full. Charge transition levels are thermodynamic, between the lowest shapes and spins found at each charge, and include the weakly screened energy of charging a sheet in vacuum. Of the band gaps, only the screened hybrid's and G₀W₀'s have that energy too, so a level just beyond another method's edge (a negative depth) can be inside a free sheet's gap. The screened hybrid's depths can be a few tenths of an eV too large, as its gap is mostly wider than G₀W₀'s and lacks spin–orbit coupling. A substrate or a dielectric would narrow the gap, and make donors and acceptors shallower. A carrier spreads over the cell if its mean weight on the outer half of the atoms is over 60% of that on all. A charge that is only such a carrier isn't counted, and a method that doesn't hold a charge has no value for its levels. A defect that is positive at mid-gap acts as a donor, and one that is negative as an acceptor, while a neutral one may still be a deep trap. There two charges are given where a level lies within 0.1 eV, and a neutral defect's spread carrier counts as given up. The screening length is 2π times the in-plane polarisability. One-electron levels are Kohn–Sham eigenvalues above that method's valence band, aligned by the far atoms with no charge correction. They're among the ten bands on either side of the last filled one, less those that spread over the cell. Without spin or spin–orbit coupling each holds two electrons. HSE06's solid reservoirs have r²SCAN+rVV10's cells, which are scaled to its own minimum unless they hold layers, chains or molecules. In a limit that is rich in one of the host's elements, the monolayer sets the other's, and no further compound is considered. A method in which the monolayer is unstable against its elements has no such limits. Heights count from the bent sheet, and nearest atoms are in Å from the defect's middle, with z along the normal. Moments are Hirshfeld's. A small v is a vacancy.", "notes": ["At the charge -1, HSE06 didn't hold a further electron at the defect.", "At the charge -2, r²SCAN+rVV10 didn't hold a further electron at the defect.", "In the screened hybrid the charge +1 is stable over less than 0.15 eV, which is within the method's error."], "host_values": {"lattice_constants_Å": {"HSE06": [4.039], "r²SCAN+rVV10": [4.007], "rev-vdW-DF2": [4.049]}, "bonds_in_HSE06_Å": {"In–Se": [2.65], "In–In": [2.8]}, "band_gap_eV": {"HSE06": 2.27, "screened hybrid": 3.18, "r²SCAN+rVV10": 2.07, "rev-vdW-DF2": 1.46, "r²SCAN+rVV10 with spin–orbit coupling": 2.05, "G₀W₀ from r²SCAN, on HSE06's structure": 3.02}, "valence_band_from_the_vacuum_eV": {"HSE06": -6.43, "screened hybrid": -6.95, "r²SCAN+rVV10": -6.27, "rev-vdW-DF2": -6.16, "r²SCAN+rVV10 with spin–orbit coupling": -6.24}, "static_screening_length_in_r²SCAN+rVV10_Å": 40.1, "carriers_trapped_by_the_perfect_sheet": {"about": "In the same cells and methods, the sheet with no defect was searched for a pair of holes or of electrons that traps itself, from joined atoms and broken bonds, and in HSE06 for a single carrier, from a few distortions. A positive depth means that they are lower trapped than in the band, and a negative one that the state is metastable. No barrier to trapping was calculated, and none of this was checked against a measurement.", "states": [{"carriers": "a hole", "structure_in_HSE06": "No bond is made or broken. The largest moment is 0.09 μB, on Se.", "transition": "(+1/0)", "above_the_valence_band_eV": {"HSE06": -0.24, "screened hybrid": 0.2}}, {"carriers": "two holes", "structure_in_HSE06": "One In lies 1.09 Å outwards from a site of In, with 3 Se at 2.52 Å. One In lies 1.09 Å outwards from a site of In, with 3 Se at 2.52 Å. Those two sites are 2.80 Å apart, one above the other.", "transition": "(+2/0)", "above_the_valence_band_eV": {"HSE06": -0.41, "screened hybrid": -0.05, "r²SCAN+rVV10": -0.74}}]}, "formation_energy_eV_per_formula_unit": {"HSE06": -1.29, "r²SCAN+rVV10": -1.2, "rev-vdW-DF2": -0.89}}, "formation_energy_when_neutral_eV": {"from solid Ga (Cmce), O₂ gas, solid In (I4/mmm) and solid Se (P3_121)": {"HSE06": -0.74, "r²SCAN+rVV10": -1.06, "rev-vdW-DF2": -1.27}, "on the two limits": "They are lower bounds, since a guest's own compounds with the host's elements may form first, which can raise them by several eV.", "In-rich, with Ga from solid Ga (Cmce) and O from O₂ gas": {"HSE06": -2.04, "r²SCAN+rVV10": -2.26, "rev-vdW-DF2": -2.16}, "Se-rich, with Ga from solid Ga (Cmce) and O from O₂ gas": {"HSE06": -2.04, "r²SCAN+rVV10": -2.26, "rev-vdW-DF2": -2.16}}, "energy_to_part_it_into_its_two_neutral_defects_eV": {"HSE06": 0.03, "r²SCAN+rVV10": 0.02, "rev-vdW-DF2": 0.03}, "charge_with_the_Fermi_level_at_mid_gap": {"HSE06": "0", "screened hybrid": "0", "r²SCAN+rVV10": "0", "rev-vdW-DF2": "0"}, "charges_stable_within_the_gap": {"HSE06": [0], "screened hybrid": [1, 0]}, "charge_transition_levels": [{"transition": "(+2/+1)", "from_the_vacuum_eV": {"HSE06": -6.72, "screened hybrid": -6.95, "r²SCAN+rVV10": -7.12, "rev-vdW-DF2": -7.08, "r²SCAN+rVV10 with spin–orbit coupling": -7.13}, "above_the_valence_band_eV": {"HSE06": -0.29, "screened hybrid": -0.01, "r²SCAN+rVV10": -0.85, "rev-vdW-DF2": -0.93, "r²SCAN+rVV10 with spin–orbit coupling": -0.89}, "below_the_conduction_band_eV": {"HSE06": 2.56, "screened hybrid": 3.19, "r²SCAN+rVV10": 2.92, "rev-vdW-DF2": 2.39, "r²SCAN+rVV10 with spin–orbit coupling": 2.94}, "notes_on_the_results": {"caution": ["In HSE06 and the screened hybrid the perfect sheet's own level for trapped holes is deeper than this one or within 0.2 eV of it, so in this step the defect holds them little better, if at all."]}}, {"transition": "(+1/0)", "from_the_vacuum_eV": {"HSE06": -6.61, "screened hybrid": -6.67, "r²SCAN+rVV10": -6.51, "rev-vdW-DF2": -6.41, "r²SCAN+rVV10 with spin–orbit coupling": -6.49}, "above_the_valence_band_eV": {"HSE06": -0.17, "screened hybrid": 0.28, "r²SCAN+rVV10": -0.24, "rev-vdW-DF2": -0.25, "r²SCAN+rVV10 with spin–orbit coupling": -0.25}, "below_the_conduction_band_eV": {"HSE06": 2.44, "screened hybrid": 2.9, "r²SCAN+rVV10": 2.31, "rev-vdW-DF2": 1.72, "r²SCAN+rVV10 with spin–orbit coupling": 2.3}, "notes_on_the_results": {"caution": ["In HSE06 and the screened hybrid the perfect sheet's own level for trapped holes is deeper than this one or within 0.2 eV of it, so in this step the defect holds them little better, if at all."]}}], "agreement_of_the_methods": "HSE06, r²SCAN+rVV10 and rev-vdW-DF2 agree on the sign of the formation energy from the elements, and span 0.53 eV, or 42% of the largest. HSE06, screened hybrid, r²SCAN+rVV10 and rev-vdW-DF2 agree on its charge at mid-gap. From the vacuum, the 4 functionals' (+2/+1) levels span 0.40 eV, or 18% of HSE06's gap. From the vacuum, the 4 functionals' (+1/0) levels span 0.26 eV, or 11% of HSE06's gap.", "states": [{"charge": 2, "method": "HSE06", "net_spin_μB": 0, "structure": "One Ga lies 0.87 Å outwards and 0.35 Å sideways from a site of In, with 1 O at 1.81 Å and 2 Se at 2.36 Å. From it, that site's other neighbours are 1 In at 4.73 Å. One O lies 0.73 Å inwards and 0.21 Å sideways from a site of Se, with 1 Ga at 1.81 Å and 2 In at 2.27 Å. The two sites are 2.65 Å apart. The sheet bends by 0.2 Å across the cell. The Ga and the O are 1.81 Å apart.", "Bader_charges_e": ["Ga +1.34", "O -1.29"], "one_electron_levels_in_the_gap_eV": {"HSE06": ["1.82: empty, 44% on Se, 40% on In, 9% on Ga, 7% on O", "2.06: empty, 51% on Se, 40% on In, 6% on Ga"], "r²SCAN+rVV10 with spin–orbit coupling": ["1.44 (×2): empty", "1.63 (×2): empty", "2.03 (×2): empty"]}, "charge_correction_eV": 2.75, "nearest_atoms": ["Ga 0.00 -0.89 2.03", "O 0.00 0.89 1.70", "In -1.86 2.10 1.23", "In 1.86 2.10 1.22", "Se 1.92 -2.20 2.45", "Se -1.92 -2.20 2.45", "Se -1.93 4.41 2.53", "Se 1.93 4.41 2.53", "Se 3.91 1.11 2.56", "Se -3.91 1.11 2.56", "In -1.95 -4.73 1.32", "In 1.95 -4.73 1.32", "In 0.00 -1.24 -2.69", "In -2.04 2.25 -1.57", "In 2.04 2.25 -1.57", "In 4.10 -1.15 1.27", "In -4.10 -1.15 1.27"]}, {"charge": 1, "method": "HSE06", "net_spin_μB": 1, "structure": "One Ga lies 0.07 Å outwards and 0.33 Å sideways from a site of In, with 1 O at 1.86 Å, 2 Se at 2.44 Å and 1 In at 2.90 Å. One O lies 0.91 Å inwards and 0.16 Å sideways from a site of Se, with 1 Ga at 1.86 Å and 2 In at 2.23 Å. The two sites are 2.64 Å apart. The Ga and the O are 1.86 Å apart.", "largest_moments_μB": ["In 0.18", "Ga 0.14", "Se 0.12", "Se 0.12", "Se 0.10", "Se 0.10", "Se 0.08"], "Bader_charges_e": ["Ga +1.09", "O -1.28"], "one_electron_levels_in_the_gap_eV": {"HSE06": ["0.51: down, empty, 54% on Se, 26% on In, 15% on Ga, 5% on O"], "r²SCAN+rVV10 with spin–orbit coupling": ["0.07: empty"]}, "charge_correction_eV": 0.68, "nearest_atoms": ["Ga 0.00 -0.92 1.34", "O 0.00 0.92 1.61", "In -1.85 2.09 1.21", "In 1.85 2.09 1.21", "Se 1.86 -2.19 2.30", "Se -1.86 -2.19 2.30", "In 0.00 -1.21 -1.55", "Se -1.93 4.40 2.54", "Se 1.93 4.40 2.54", "Se 3.90 1.09 2.57", "Se -3.90 1.09 2.57", "In 1.97 -4.72 1.32", "In -1.97 -4.72 1.32", "In -2.02 2.24 -1.57", "In 2.02 2.24 -1.57"], "next_states_found": [{"higher_by_eV": {"HSE06": 0.91}, "net_spin_μB": 1, "structure": "One Ga lies 1.39 Å outwards and 0.62 Å sideways from a site of In, with 1 O at 1.89 Å and 2 Se at 2.54 Å. From it, that site's other neighbours are 1 In at 5.22 Å. One O lies 0.70 Å inwards from a site of Se, with 1 Ga at 1.89 Å and 2 In at 2.18 Å. The two sites are 2.64 Å apart. The sheet bends by 0.2 Å across the cell. The Ga and the O are 1.89 Å apart."}]}, {"charge": 0, "method": "HSE06", "net_spin_μB": 0, "structure": "One Ga lies 0.07 Å inwards and 0.31 Å sideways from a site of In, with 1 O at 1.91 Å, 2 Se at 2.52 Å and 1 In at 2.66 Å. One O lies 0.85 Å inwards and 0.17 Å sideways from a site of Se, with 1 Ga at 1.91 Å and 2 In at 2.19 Å. The two sites are 2.64 Å apart. The Ga and the O are 1.92 Å apart.", "Bader_charges_e": ["Ga +0.99", "O -1.29"], "one_electron_levels_in_the_gap_eV": {"HSE06": ["0.03 (×2): filled, 66% on Se, 32% on In"], "r²SCAN+rVV10 with spin–orbit coupling": ["0.04 (×2): filled"]}, "nearest_atoms": ["Ga 0.00 -0.93 1.21", "O 0.00 0.93 1.68", "In 1.81 2.06 1.22", "In -1.81 2.06 1.22", "Se 1.83 -2.17 2.42", "Se -1.83 -2.17 2.42", "In 0.00 -1.18 -1.44", "Se -1.93 4.40 2.54", "Se 1.93 4.40 2.53", "Se 3.89 1.09 2.56", "Se -3.89 1.09 2.56", "In 1.96 -4.62 1.34", "In -1.96 -4.62 1.34", "In 4.02 -1.22 1.29", "In -4.02 -1.22 1.29", "In -1.97 2.22 -1.58", "In 1.97 2.22 -1.58"]}], "run_times": ["r²SCAN+rVV10 single point in our DFT code (36 atoms): 12 s on 4 vCPUs (AMD EPYC).", "r²SCAN+rVV10 rough relaxations of the search, up to eight in turn, in our DFT code, 17 runs (36 atoms): 32 to 762 s each on 4 vCPUs (AMD EPYC 9755).", "relaxations with a learned potential, and not DFT (36 atoms): 4 s on one shared H100.", "r²SCAN+rVV10 single point in our DFT code, 4 runs (144 atoms): 93 to 240 s each on 16 vCPUs (AMD EPYC, AMD EPYC 9755).", "r²SCAN+rVV10 relaxation in our DFT code, 5 runs (144 atoms): 385 to 1,085 s each on 16 vCPUs (AMD EPYC 9755).", "r²SCAN+rVV10 relaxation in our DFT code, in which at least one calculation stopped for want of memory, 4 runs (144 atoms): 231 to 691 s each on 16 vCPUs (AMD EPYC 9755, Intel Xeon Platinum 8488C).", "r²SCAN+rVV10 relaxation in our DFT code, 4 runs (144 atoms): 21 to 28 s each on one H100.", "HSE06 single point in our DFT code (144 atoms): 19 s on one H100.", "HSE06 relaxation in our DFT code, 11 runs (144 atoms): 24 to 75 s each on one H100.", "HSE06 search for a lower electronic state in our DFT code, 3 runs (144 atoms): 70 to 83 s each on one H100.", "r²SCAN+rVV10 search for a lower electronic state in our DFT code, in which at least one calculation stopped for want of memory, 2 runs (144 atoms): 450 to 500 s each on 16 vCPUs (AMD EPYC 9755).", "r²SCAN+rVV10 search for a lower electronic state in our DFT code, 2 runs (144 atoms): 18 to 19 s each on one H100.", "screened hybrid single point in our DFT code (144 atoms): 60 s on one H200.", "screened hybrid single point with a search for a lower electronic state in our DFT code, 3 runs (144 atoms): 93 to 227 s each on one H100.", "rev-vdW-DF2 single point in our DFT code (144 atoms): 96 s on 16 vCPUs (AMD EPYC).", "rev-vdW-DF2 relaxation with a search for a lower electronic state in our DFT code, 3 runs (144 atoms): 455 to 1,249 s each on 16 vCPUs (AMD EPYC 9755).", "r²SCAN+rVV10 spin–orbit single point in our DFT code (144 atoms): 19 s on one H200.", "r²SCAN+rVV10 spin–orbit single point with a search for a lower electronic state in our DFT code, 3 runs (144 atoms): 19 to 64 s each on one H100.", "r²SCAN+rVV10 search for a lower electronic state in our DFT code (144 atoms): 1,130 s on 16 vCPUs (AMD EPYC 9755).", "r²SCAN+rVV10 single point in our DFT code, in which at least one calculation stopped for want of memory (144 atoms): 291 s on 16 vCPUs (AMD EPYC 9755).", "r²SCAN+rVV10 single point in our DFT code (144 atoms): 15 s on one H100."]}